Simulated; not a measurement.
{"formula": "TlCr3S5", "space_group": "C2/m", "property": "electronic permittivity and Born charges", "method": {"name": "HSE06 perturbation theory, with the ions held, on the structure from r²SCAN, in its magnetic order", "program": "dft", "known_error": "In our tests of HSE06 on 15 magnetic insulators, beside four in which it gave no value or didn't finish, the electronic permittivity was typically 6% from the measured one, and no crystal's mean error was much over 10%, except in two compounds of Eu, whose values were 20 and 51% too high."}, "notes": ["The indices and the reflectance, at normal incidence, hold well below the gap and above the vibrations, and the polarisability is by Clausius and Mossotti's relation. A single permittivity is a mean over directions, and the single index and the reflectance follow from the mean electronic permittivity. The principal indices are listed lowest first, and the birefringence is their spread.", "Tensors have x along a and y in the plane of a and b, and a Born tensor is that of the atom at its site's listed position, with a row for each direction of the field. An element's sites are numbered in the structure's order.", "The structure's stability wasn't tested in HSE06.", "The values leave out spin–orbit coupling.", "The remaining notes are on the crystal's structure and ground state.", "r²SCAN can choose the wrong magnetic order, or give one to a crystal that really has none."], "caution": "Some of these results are doubtful; see the notes after them.", "structure": {"cell": {"a": 19.435, "b": 3.501, "c": 12.006, "beta": 122.22}, "sites": [["Tl", "4i", 0.2372, 0, 0.3238], ["Cr", "2a", 0, 0, 0], ["Cr", "2c", 0, 0, 0.5], ["Cr", "4i", 0.3364, 0, 0.1122], ["Cr", "4i", 0.4866, 0, 0.7273], ["S", "4i", 0.0763, 0, 0.8933], ["S", "4i", 0.0911, 0, 0.4179], ["S", "4i", 0.2443, 0, 0.8818], ["S", "4i", 0.4204, 0, 0.8462], ["S", "4i", 0.422, 0, 0.3505]], "relaxed_in": "r²SCAN", "starting_structure": "a calculated one from the Materials Project"}, "values": {"electronic_permittivity": 8.71, "refractive_index": 2.95, "principal_refractive_indices": [2.854, 2.926, 3.072], "birefringence": 0.218, "reflectance_below_the_gap": 0.244, "electronic_polarisability_Å3_per_formula_unit": 29.7, "electronic_permittivity_tensor": [[8.15, 0, 0.05], [0, 9.44, 0], [0.05, 0, 8.55]], "born_charges_e": [{"site": "Tl", "mean": 2.29, "tensor": [[2.9, 0, 0.4], [0, 1.88, 0], [0.34, 0, 2.08]]}, {"site": "Cr1", "mean": 2.59, "tensor": [[1.89, 0, -1.16], [0, 3.17, 0], [-0.87, 0, 2.71]]}, {"site": "Cr2", "mean": 2.37, "tensor": [[1.68, 0, -0.85], [0, 2.71, 0], [-0.82, 0, 2.72]]}, {"site": "Cr3", "mean": 2.55, "tensor": [[2.37, 0, 1.0], [0, 2.91, 0], [0.93, 0, 2.37]]}, {"site": "Cr4", "mean": 2.35, "tensor": [[1.72, 0, -0.44], [0, 3.07, 0], [-0.59, 0, 2.25]]}, {"site": "S1", "mean": -2.09, "tensor": [[-2.23, 0, 0], [0, -2.9, 0], [-0.14, 0, -1.14]]}, {"site": "S2", "mean": -1.77, "tensor": [[-1.59, 0, 0.07], [0, -1.94, 0], [0.29, 0, -1.79]]}, {"site": "S3", "mean": -1.83, "tensor": [[-1.6, 0, 0.11], [0, -2.17, 0], [0.02, 0, -1.73]]}, {"site": "S4", "mean": -2.16, "tensor": [[-1.88, 0, -0.12], [0, -2.52, 0], [-0.03, 0, -2.07]]}, {"site": "S5", "mean": -1.81, "tensor": [[-1.49, 0, -0.02], [0, -1.24, 0], [0.03, 0, -2.69]]}]}, "ground_state": {"method": "r²SCAN", "program": "dft", "energy_above_hull_meV_per_atom": 0, "magnetic_order": "ferrimagnetic", "kind_of_order_is_decided_in_this_method": false}, "notes_on_the_results": {"notes": ["Where the gap without exact exchange is narrow or closed, as it is here, HSE06's electronic permittivity can be far off.", "The remaining notes are on the crystal's structure and ground state.", "The magnetic order is undecided, since the lowest states are too close to rank with confidence.", "Against the structure on which the magnetic orders were first compared, the lowest one's relaxation shifts atoms by up to 0.09 Å.", "Without a U, the gap in r²SCAN of a compound with moments on an open d shell can be several times too narrow."]}, "run_times": {"this_property": ["HSE06 single point (18 atoms, 24 k-points, spin-polarised): 81 s on 16 vCPUs (Intel Xeon).", "HSE06 DFPT permittivity and Born charges with their ground state (18 atoms, 24 k-points, further k-points of its own for the field's response, spin-polarised): 11 min on 32 vCPUs (AMD EPYC).", "Together these used 6.3 vCPU-hours."]}}